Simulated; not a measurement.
{"formula": "NbO2", "space_group": "I4_1/a", "property": "sound speeds, the Debye temperature, and rough estimates of the thermal conductivity", "method": {"name": "Christoffel's equation for sound, starting from the crystal as relaxed in r²SCAN+D3", "program": "dft", "run_in": "r²SCAN+D3", "by_quantity": ["Debye temperature, longitudinal speed of sound, transverse speed of sound: r²SCAN+D3, from the elastic constants"], "in_general": "The elastic constants, from strained cells in the ground state's own method, give the speeds and the Debye temperature. Cahill's model gives the conductivity of a glass, and Slack's formula a rough one for the crystal, with no scattering calculated and the anharmonicity guessed from Poisson's ratio. In our test on 51 measured crystals, with r²SCAN's elastic constants, Slack's was typically off by a factor of 2.6, either way. The ground state's own program gives the stresses. Our own scripts fit the elastic constants to them, and apply the published formulas."}, "structure": {"origin_choice": 2, "cell": {"a": 13.694, "c": 5.978}, "sites": [["Nb", "16f", 0.1139, 0.1243, 0.4736], ["Nb", "16f", 0.1252, 0.3844, 0.2208], ["O", "16f", 0.0126, 0.3742, -0.0105], ["O", "16f", 0.0261, 0.3757, 0.5034], ["O", "16f", 0.125, 0.024, 0.7485], ["O", "16f", 0.1251, 0.0127, 0.2572]], "relaxed_in": "r²SCAN+D3", "starting_structure": "a measured one from the Crystallography Open Database"}, "values": {"longitudinal_sound_speed_of_a_polycrystal_in_km/s": 7.84, "shear_sound_speed_of_a_polycrystal_in_km/s": 3.93, "Debye_mean_of_the_sound_speeds_in_km/s": 4.38, "highest_sound_speed_in_any_direction_in_km/s": 8.29, "lowest_sound_speed_in_any_direction_in_km/s": 3.0, "acoustic_impedance_of_a_polycrystal_in_MRayl": 46.4, "Debye_temperature_from_the_elastic_constants_in_K": 574, "least_lattice_thermal_conductivity_at_300_K_by_Cahill's_model_in_W/(m_K)": 1.31, "lattice_thermal_conductivity_at_300_K_by_Slack's_formula_in_W/(m_K)": 3.5}, "notes_on_the_results": {"notes": ["Sound, from the elastic constants by the DFT code's r²SCAN+D3: in a polycrystal 7.84 km/s lengthwise and 3.93 in shear, from a bulk modulus of 242 GPa, a shear modulus of 91.4 GPa and a density of 5.92 g/cm³. Its acoustic impedance is 46.4 MRayl.", "The three waves' speeds in km/s are 8.29, 3.93 and 3.00 along a; 8.22, 3.93 and 3.93 along c. Over all directions they range from 3.00 to 8.29.", "Debye temperature: 574 K, from a mean speed of 4.38 km/s, which is over the single crystal's directions and weights the slowest waves most.", "Cahill's model gives 1.31 W/(m K) at 300 K for the conductivity that its lattice would have as a glass, which is roughly the least that it could have.", "Slack's formula gives 3.5 W/(m K) at 300 K, for 48 atoms in the primitive cell and a Grüneisen parameter of 1.99, which is only guessed from Poisson's ratio, 0.33. No scattering of phonons was calculated."]}, "run_times": {"this_calculation": ["r²SCAN+D3 relaxation in a fixed cell for the elastic constants, 5 runs (48 atoms, 160 k-points): from 40 s (1 step) to 12 min (7 steps) on 16 vCPUs, summing to 41 min.", "r²SCAN+D3 single point for the elastic constants (48 atoms, 160 k-points): 20 s on 16 vCPUs (AMD EPYC).", "Together these used 11 vCPU-hours."]}}